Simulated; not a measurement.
{"formula": "Cs3(NH3)4F3", "space_group": "I-43d", "property": "relaxed structure and formation energy", "method": {"name": "r²SCAN", "program": "dft", "known_error": "On compounds other than oxides and halides in our tests, it missed measured formation enthalpies by 0.06 eV per atom and volumes by 1.6% on average. Its competing phases and elements may have used one too. Put on one zero, their energies agreed within 0.13 meV per atom in nine of ten, but about one magnetic run in fifty ended in another state."}, "notes": ["A learned potential took the relaxation's first steps, and DFT finished it. No distortion of lower symmetry was looked for, except any that an order of spins or orbitals brings, so the crystal may be unstable against one.", "The hull is built from a list of measured and predicted phases of these elements, in the same method. Most of those were relaxed by a learned potential and then loosely by DFT, which in a few left the potential's cell as it was.", "The formation energy leaves out zero-point energy, which matters with so much hydrogen, and in our tests those of compounds rich in N–H bonds lay 0.06 to 0.19 eV per atom below their measured enthalpies.", "The formation energy is relative to bcc Cs, N₂ molecules, H₂ molecules and F₂ molecules.", "Our list of phases has no other structure of this formula, so none was compared.", "The gap in r²SCAN is typically 20 to 30% too narrow, by our tests."], "values": {"formation_energy_eV_per_atom": -1.042, "energy_above_hull_meV_per_atom": 0, "cohesive_energy_eV_per_atom": 3.4, "band_gap_eV": 5.71, "gap_is_direct": true, "least_direct_gap_eV": 5.71, "density_g_per_cm3": 3.21, "volume_Å3_per_atom": 12.3, "magnetic_order": "none", "dimensions_of_bonding": 3, "is_polar": false, "nearest_neighbours_Å": {"N–H": 1.02, "H–F": 1.92, "Cs–F": 3.14}, "neighbours": {"Cs": "4 F at 3.14 Å and 8 N (4 at 3.41 and 4 at 3.71 Å)", "N": "3 H at 1.02 Å and 6 Cs (3 at 3.41 and 3 at 3.71 Å)", "H": "1 N at 1.02 Å, facing 1 F at 1.92 Å (N–H···F 176°)", "F": "4 H at 1.92 Å (bonded to other atoms) and 4 Cs at 3.14 Å"}, "lowest_mixture_of_other_formulas": [{"formula": "NH3", "space_group": "P2_13", "share_of_atoms": 0.727, "formation_energy_eV_per_atom": -0.34, "structure_is_from": "the Materials Project"}, {"formula": "CsF", "space_group": "Fm-3m", "share_of_atoms": 0.273, "formation_energy_eV_per_atom": -2.856, "structure_is_from": "the Materials Project"}], "energy_above_that_mixture_meV_per_atom": -16}, "structure": {"cell": {"a": 10.267}, "sites": [["Cs", "12a", 0.375, 0, 0.25], ["N", "16c", 0.0968, 0.0968, 0.0968], ["H", "48e", 0.0195, 0.0591, 0.1471], ["F", "12b", 0.875, 0, 0.25]], "relaxed_in": "r²SCAN", "before_relaxation": {"source": "a calculated one from the Materials Project", "space_group": "I-43d", "cell": {"a": 10.486}, "sites": [["Cs", "12a", 0.375, 0, 0.25], ["N", "16c", 0.0992, 0.0992, 0.0992], ["H", "48e", 0.0205, 0.0649, 0.1475], ["F", "12b", 0.875, 0, 0.25]]}}, "notes_on_the_results": {"notes": ["The relaxed crystal is itself among the listed phases, one from the Materials Project, and the Materials Project or the COD lists a sample in its space group.", "No moments survive from a start with parallel spins.", "The band gap is direct, at Γ."]}, "run_times": {"relaxation_and_ground_state": ["The learned potential PET-MAD, first guess at the structure, which DFT may not use (44 atoms): 13 s on 4 vCPUs (AMD EPYC).", "r²SCAN single point (44 atoms, 3×3×3 k-mesh, spin-polarised): 32 s on 4 vCPUs (AMD EPYC).", "r²SCAN single point (44 atoms, 5×5×5 k-mesh): 13 s on 16 vCPUs (AMD EPYC).", "r²SCAN relaxation (44 atoms, 3×3×3 k-mesh, 6 steps): 10 s on 16 vCPUs (AMD EPYC).", "r²SCAN single point with band energies, 2 runs (44 atoms, 3×3×3 k-mesh, bands at 22 k-points): 11 to 14 s each on 16 vCPUs (AMD EPYC).", "r²SCAN single point with band energies (44 atoms, 3×3×3 k-mesh, bands at 2 k-points): 15 s on 4 vCPUs (AMD EPYC).", "Together these used 17 vCPU-minutes."]}}